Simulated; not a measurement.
{"film": "amorphous In–Ga–Zn oxide (In:Ga:Zn = 2:1:2)", "defect": "an oxygen vacancy", "method": "Plane-wave PAW DFT in VASP 6.6.1, with the potentials In_d, Ga_d_GW, Zn, O and H, at 450 eV, in a periodic amorphous cell of about 72 metal atoms, made self-consistent at the one k-point (¼, ¼, ¼). Each run begins with a rough one in PBEsol, which in a charged cell gives a BRMIX warning, as it starts from neutral atoms. Every run is a single point at a structure that r²SCAN relaxed in our DFT code, in a cell that a learned potential had quenched. A defect's structure is a minimum from a search about one site. It needn't be the lowest there, nor its charge the stable one. The cell has one defect for about 100 O, and a uniform background cancels any charge. Its O are matched to the perfect film's by the least movement, which also names any vacant site, and a distance from the defect is from the nearest of that site and its H. The O K edge is the absorption of X-rays by one O's 1s electron, in the dipole approximation, as the mean of three polarisations. The cell is made self-consistent, without spin, with a whole 1s electron or half of one taken from that O and from the cell, in the meta-GGA r²SCAN or LAK. With that density held, the empty levels are found at four special k-points. A line's energy is its level, plus the cost in total energy of the whole hole in the same functional, plus one constant for each method, which puts crystalline ZnO's highest peak at 537.6 eV, the median of seven published spectra, which span 1.1 eV. Lines are Gaussians, 1 eV wide at half height, and there are no vibrations or excitations of a second electron. Everything is for 528 to 548 eV. The edge is where the cross-section first reaches 0.25 Mb, the mean energy is weighted by it, and a peak is a maximum that stands out by 3% of the highest. An initial-state shift is the depth of r²SCAN's 1s level with no hole, less the mean in the perfect cell. For that, the levels of the half of the atoms that lie furthest from the defect are aligned with the perfect cell's. The O is the hydroxyl's, or at a vacancy the one within 4 Å whose level the vacancy changes most, up or down. It's compared with the O at the same site of the perfect film. A film's spectrum would be the mean over all its O. The initial-state shifts aren't corrected for the charged defect's periodic images or background. In, Ga and Zn count as bonded to O within 2.65, 2.35 and 2.5 Å, and to H within 2.45, 2.2 and 2.25, and H to O within 1.3.", "film's_making": "The film is modelled by 7 cubic, periodic and stoichiometric cells of 161 atoms, with no surface and no hydrogen of their own. A learned potential cooled each from a melt, at 10 K/ps from 1,900 to 700 K, at no pressure. 1 more of this film's cells was dropped for beginning to crystallise. r²SCAN relaxed the cells to zero pressure, though a cube keeps a shear stress of about 1 GPa, and aged them: it put a vacancy (neutral, and +2) or a proton at each O, or a hydride beside each metal atom, relaxed, undid that and relaxed again, and kept any form that was over 0.04 eV lower with no O–O or metal–metal bond. A wider search can still find lower ones. A sputtered or ALD film isn't made so, and its structure may differ.", "known_errors": "At three sites in r²SCAN with a whole hole, a 3×3×3 mesh in place of the four k-points changed the cross-section by 1% on average, and moved the edge and peaks by at most 0.1 eV, though a faint peak can come or go. No larger cell was tried, and no second code has repeated a spectrum.", "lab_check": "Six measured peaks of crystalline β-Ga₂O₃, In₂O₃ and Mg(OH)₂ were compared with our nearest ones. On the scale that we had fixed beforehand, from the highest peaks of ZnO and MgO, r²SCAN's with a whole hole were 1.0 eV off on average, or 30% of the peaks' spacing, which misses our bar of 15%. That matched different peaks of MgO, so after seeing the spectra we set the scale here on ZnO alone. On it the miss is 0.5 eV (15%) with a whole hole in either functional, which is no fresh test. Half a hole does as well on the oxides, but gives no separate first peak in the hydroxide. The heights weren't checked, and we found no measured spectrum of a film like these or of a defect.", "series": "O K edges: oxygen vacancies in amorphous In–Ga–Zn oxide (In:Ga:Zn = 2:1:2)", "cell": {"name": "cell 5, site 157", "atoms_with_no_defect": "In28 Ga14 Zn28 O91", "side_Å": 12.76, "film's_density_g/cm³": 6.03}, "charge": "+2", "metals_about_the_vacant_site_in_the_perfect_film": "InGaZn", "atoms_within_4_Å_of_the_defect_or_described_below,_by_their_numbers_in_this_cell,_xyz_in_Å": "the vacant site: 0.00 0.00 0.00; O 120: 0.14 1.45 -0.83; Ga 36: 1.33 1.20 0.59; Zn 47: -0.91 -0.63 1.65; O 156: 1.00 -0.09 1.90; In 1: -0.64 0.49 -2.48; O 106: -1.71 -2.06 0.69; O 102: -2.07 0.96 1.69; O 93: 0.65 2.77 1.36; O 97: -1.91 -1.08 -2.28; O 110: 3.00 1.23 -0.07; Ga 34: -1.18 2.59 1.57; Ga 32: -2.72 -1.69 -0.75; O 107: 1.23 -3.01 1.17; Zn 58: 2.39 -1.63 2.01; Zn 65: 2.16 -2.86 -0.59; O 155: 3.39 -1.58 0.18; In 3: -0.34 3.58 -1.30; O 146: 0.85 -0.09 -3.75; O 78: -1.18 -1.00 3.53; O 142: 1.55 -2.64 -2.37; O 87: -1.81 2.27 -2.59; Zn 62: 3.82 -0.21 -1.09; O 139: -2.05 3.41 0.12", "about_this_form": ["A wider search in r²SCAN has since found a lower form at this site and charge.", "The film doesn't go back once this defect is undone, so its changes include a lasting rearrangement."], "O": "atom 120", "is": "the most changed O within 4 Å", "neighbours_(and_how_many_O_each_metal_has)": "Ga at 1.88 Å (4 O), In at 2.06 Å (4 O), In at 2.23 Å (6 O)", "from_the_defect_Å": 1.68, "in_the_perfect_film": "Ga at 1.97 Å (5 O), In at 2.13 Å (7 O), In at 2.17 Å (5 O), Zn at 2.40 Å (5 O)", "moved_from_there_Å": 1.22, "initial-state_shift_in_r²SCAN_eV": 0.2, "of_which_the_change_from_the_perfect_film_eV": 0.84, "absorption_in_the_perfect_film": {"cross-section_in_Mb_at_every_0.5_eV_from_528_eV": {"r²SCAN, whole hole": "0.00 0.00 0.00 0.01 0.03 0.08 0.15 0.25 0.44 0.77 1.03 0.90 0.67 0.51 0.43 0.45 0.47 0.50 0.57 0.67 0.76 0.86 1.03 1.11 1.04 0.83 0.64 0.53 0.47 0.39 0.32 0.29 0.27 0.25 0.25 0.25 0.26 0.27 0.29 0.31 0.33", "r²SCAN, half a hole": "0.00 0.00 0.01 0.03 0.07 0.12 0.19 0.28 0.48 0.89 1.10 0.90 0.72 0.59 0.51 0.50 0.52 0.55 0.62 0.68 0.73 0.86 1.07 1.27 1.36 1.19 0.95 0.79 0.64 0.52 0.43 0.37 0.33 0.32 0.31 0.29 0.29 0.32 0.34 0.35 0.35", "LAK, whole hole": "0.00 0.00 0.00 0.01 0.04 0.08 0.15 0.26 0.44 0.77 0.99 0.84 0.64 0.49 0.43 0.43 0.45 0.49 0.55 0.64 0.74 0.84 0.98 1.04 0.98 0.80 0.62 0.53 0.48 0.40 0.33 0.29 0.27 0.25 0.25 0.25 0.26 0.27 0.29 0.31 0.33"}, "peaks_in_eV_(and_Mb)": {"r²SCAN, whole hole": "533.0 (1.04), 539.5 (1.11)", "r²SCAN, half a hole": "532.9 (1.10), 539.9 (1.36)", "LAK, whole hole": "533.0 (0.99), 539.5 (1.04)"}, "edge_eV": {"r²SCAN, whole hole": 531.49, "r²SCAN, half a hole": 531.36, "LAK, whole hole": 531.48}, "mean_energy_eV": {"r²SCAN, whole hole": 538.39, "r²SCAN, half a hole": 538.6, "LAK, whole hole": 538.42}}, "absorption_with_the_defect": {"cross-section_in_Mb_at_every_0.5_eV_from_528_eV": {"r²SCAN, whole hole": "0.00 0.00 0.00 0.00 0.00 0.03 0.09 0.23 0.48 0.74 0.99 1.02 0.84 0.70 0.71 0.73 0.67 0.63 0.57 0.51 0.50 0.52 0.59 0.62 0.59 0.56 0.55 0.51 0.45 0.40 0.35 0.32 0.33 0.34 0.35 0.36 0.38 0.39 0.38 0.38 0.39", "r²SCAN, half a hole": "0.00 0.00 0.00 0.00 0.02 0.06 0.15 0.28 0.42 0.65 0.97 1.09 0.94 0.83 0.84 0.83 0.82 0.79 0.70 0.63 0.58 0.61 0.71 0.75 0.73 0.72 0.70 0.63 0.55 0.48 0.42 0.40 0.39 0.39 0.40 0.42 0.42 0.42 0.42 0.43 0.42", "LAK, whole hole": "0.00 0.00 0.00 0.00 0.01 0.04 0.10 0.27 0.53 0.78 0.97 0.98 0.84 0.71 0.69 0.69 0.62 0.58 0.53 0.49 0.49 0.50 0.56 0.59 0.56 0.54 0.55 0.52 0.45 0.39 0.34 0.32 0.32 0.34 0.35 0.35 0.36 0.36 0.37 0.37 0.38"}, "peaks_in_eV_(and_Mb)": {"r²SCAN, whole hole": "533.3 (1.04), 535.4 (0.73), 539.4 (0.62)", "r²SCAN, half a hole": "533.4 (1.10), 539.4 (0.75)", "LAK, whole hole": "533.2 (1.00), 539.4 (0.59)"}, "edge_eV": {"r²SCAN, whole hole": 531.54, "r²SCAN, half a hole": 531.39, "LAK, whole hole": 531.45}, "mean_energy_eV": {"r²SCAN, whole hole": 538.45, "r²SCAN, half a hole": 538.56, "LAK, whole hole": 538.38}}, "change_from_the_perfect_film_eV": {"edge": {"r²SCAN, whole hole": 0.05, "r²SCAN, half a hole": 0.02, "LAK, whole hole": -0.02}, "mean energy": {"r²SCAN, whole hole": 0.06, "r²SCAN, half a hole": -0.03, "LAK, whole hole": -0.04}}, "run_times": ["r²SCAN ground state, with core levels and field gradients, in VASP, 2 runs (160 to 161 atoms): 564 to 589 s each on 16 vCPUs (AMD EPYC).", "r²SCAN single point with a core hole, and its absorption at that density, in VASP, 2 runs (160 to 161 atoms): 2,406 to 2,429 s each on 16 vCPUs (AMD EPYC).", "r²SCAN single point with half a core hole, and its absorption at that density, in VASP, 2 runs (160 to 161 atoms): 1,992 to 2,654 s each on 16 vCPUs (AMD EPYC).", "LAK single point with a core hole, and its absorption at that density, in VASP, 2 runs (160 to 161 atoms): 1,455 to 2,488 s each on 16 vCPUs (AMD EPYC, Intel Xeon).", "LAK ground state, with core levels and field gradients, in VASP, 2 runs (160 to 161 atoms): 592 to 911 s each on 16 vCPUs (Intel Xeon)."]}